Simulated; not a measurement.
{"guest": "Si", "face": "ε-TaN(10-11)", "about": "Si in place of N, from the face inwards. That bears on whether it gathers at the face of a growing film of TaN, or is buried in it. The face was cut from the crystal with a = 5.21, c = 2.91 Å, with N outermost.", "method": "Plane-wave PAW DFT in VASP 6.6.1, with its usual datasets at 450 eV. rev-vdW-DF2 made the structures, from the proposals of the learned potential PET-MAD. RPBE, BEEF-vdW and r²SCAN+rVV10 are single points on those, with all lengths scaled to each one's own lattice. The face is an ideal one, in a small cell with no other defect, and energies are electronic unless they say otherwise. The slab is Ta45N45, 11.6 Å thick with its lowest 33 atoms held, in a cell of 0.84 nm² by 25.2 Å. Its k-mesh is 2×2 shifted for structures and 4×4 shifted for energies, which are extrapolated from a Gaussian smearing of 0.2 eV, and have a dipole correction. The slab's runs have no spin, and each state was tested for a magnet from one start in rev-vdW-DF2. Against rev-vdW-DF2's, lengths are +0.8% in RPBE, +0.4% in BEEF-vdW, -0.2% in r²SCAN+rVV10. The guest is counted from solid Si, and the atom that it replaces from NH3 less 3/2 H2, in the gas, which needn't be in equilibrium with this compound.", "search": "One N atom was replaced in each of 4 of its planes. At each site, PET-MAD relaxed 32 starts up to 1.5 Å off the site, and DFT the lowest one or two that stayed within 2.4 Å of it and left the other atoms on theirs. Any structure in which whole planes of the film had slid was set aside, even if lower, since these values are for the unfaulted film. The guest may be lower between the atoms, on top of the face, or where a neighbour has filled the site, none of which is sought here, and nor is any barrier.", "known_errors": ["Our check against measurements, mostly quoted ones, had only lone atoms in pure metals, with no halogen and only two on a lattice site. It added the interstitials' zero-point energies. For the deepest H's energy against the enthalpy of solution in the bulk, in 14 cases (H), rev-vdW-DF2 was off by a mean 0.11 eV (24% of their mean size), and by 21% in the changes between them, which met our mark. The first figure is 42% in RPBE, 52% in BEEF-vdW and 23% in r²SCAN+rVV10. For the face's state against the deepest, beside the enthalpy of segregation, in 15 cases (C, S, Si and H), rev-vdW-DF2 was off by a mean 0.29 eV (23% of their mean size), and by 56% in the changes between them, which missed our mark. The first figure is 25% in RPBE, 25% in BEEF-vdW and 30% in r²SCAN+rVV10. Those on a lattice site were off by 0.70 eV (50%) and 0.75 eV (79%), against measurements that we had marked beforehand as weak.", "In random samples, the differences between a case's states and tops moved by a mean 0.01 eV (1% of their mean size) and at most 0.10 eV, in 174 cases, with two more k-points each way in rev-vdW-DF2. Lone atoms' formation energies then moved by a mean 0.01 eV (1% of their mean size) and at most 0.14 eV, in 171 cases. The Bader charges' grid wasn't tested.", "Our DFT code, a second code with its own datasets, differed on the energies between states and tops by a mean 0.02 eV (1% of their mean size) and at most 0.14 eV, in 122 cases, and in r²SCAN+rVV10 by a mean 0.02 eV (1% of their mean size) and at most 0.15 eV, in 122 cases. It didn't repeat the formation energies.", "On lattice sites, a larger slab moved those differences in rev-vdW-DF2 by a mean 0.11 eV (13% of their mean size) and at most 0.53 eV, in 18 cases, and the formation energies by a mean 0.09 eV (5% of their mean size) and at most 0.59 eV, in 20 cases.", "Between the atoms, a larger slab moved those differences in rev-vdW-DF2 by a mean 0.08 eV (4% of their mean size) and at most 0.37 eV, in 9 cases, and the formation energies by a mean 0.05 eV (4% of their mean size) and at most 0.20 eV, in 9 cases.", "With three times the starts, on the same potential, 1 of 119 states and 1 of 15 tops were new or over 0.05 eV lower."], "sites": [{"site_under_the_outermost_atoms_Å": 0.0, "the_guest_lies": "beside or over the vacancy, rather than in it", "formation_energy_eV": {"rev-vdW-DF2": 1.84, "RPBE": 1.4, "BEEF-vdW": 1.71, "r²SCAN+rVV10": 1.86, "range": "0.46 eV, 27% of their mean size", "signs": "agree"}, "energy_over_that_at_4.8_Å_eV": {"rev-vdW-DF2": -3.92, "RPBE": -3.52, "BEEF-vdW": -3.6, "r²SCAN+rVV10": -4.06, "range": "0.54 eV, 14% of their mean size", "signs": "agree"}, "in_rev-vdW-DF2": {"move_off_the_site_Å": 0.96, "height_over_the_clean_face's_outermost_atoms_Å": 0.95, "nearest_neighbours_Å": {"Ta": [2.48, 2.54, 2.86]}, "bader_charge_e": -0.68, "largest_move_of_a_film_atom_Å": 0.11, "it_and_its_neighbours_Å": "Si 0.00 0.00 0.95; Ta -0.35 -1.94 -0.55; Ta 1.64 0.62 -0.89; Ta -1.74 0.54 -1.26"}}, {"site_under_the_outermost_atoms_Å": 0.8, "the_guest_lies": "beside or over the vacancy, rather than in it", "formation_energy_eV": {"rev-vdW-DF2": 1.53, "RPBE": 1.05, "BEEF-vdW": 1.4, "r²SCAN+rVV10": 1.56, "range": "0.51 eV, 37% of their mean size", "signs": "agree"}, "energy_over_that_at_4.8_Å_eV": {"rev-vdW-DF2": -4.23, "RPBE": -3.88, "BEEF-vdW": -3.91, "r²SCAN+rVV10": -4.37, "range": "0.49 eV, 12% of their mean size", "signs": "agree"}, "in_rev-vdW-DF2": {"move_off_the_site_Å": 1.35, "height_over_the_clean_face's_outermost_atoms_Å": 0.35, "nearest_neighbours_Å": {"N": [1.92], "Ta": [2.57, 2.57, 2.75, 2.8]}, "bader_charge_e": -0.1, "largest_move_of_a_film_atom_Å": 0.26, "it_and_its_neighbours_Å": "Si 0.00 0.00 0.35; N 0.37 -1.86 0.06; Ta 1.41 1.96 -0.52; Ta -1.23 -1.51 -1.33; Ta -2.01 1.43 -0.86; Ta 2.15 -1.31 -0.88"}}, {"site_under_the_outermost_atoms_Å": 2.4, "the_guest_lies": "in the site", "formation_energy_eV": {"rev-vdW-DF2": 5.24, "RPBE": 4.51, "BEEF-vdW": 4.86, "r²SCAN+rVV10": 5.43, "range": "0.92 eV, 18% of their mean size", "signs": "agree"}, "energy_over_that_at_4.8_Å_eV": {"rev-vdW-DF2": -0.51, "RPBE": -0.41, "BEEF-vdW": -0.45, "r²SCAN+rVV10": -0.49, "range": "0.10 eV, 22% of their mean size", "signs": "agree"}, "in_rev-vdW-DF2": {"move_off_the_site_Å": 0.25, "height_over_the_clean_face's_outermost_atoms_Å": -2.21, "nearest_neighbours_Å": {"Ta": [2.29, 2.33, 2.38, 2.41, 2.43], "N": [2.58, 2.78]}, "bader_charge_e": -0.23, "largest_move_of_a_film_atom_Å": 0.42, "it_and_its_neighbours_Å": "Si 0.00 0.00 -2.21; Ta 1.80 0.57 -3.51; Ta 0.58 -1.08 -0.23; Ta -1.06 1.77 -1.02; Ta -1.86 0.34 -3.70; Ta -0.33 -2.33 -2.83; N 0.63 0.92 0.12; N -1.12 2.32 -3.25"}}, {"site_under_the_outermost_atoms_Å": 4.8, "the_guest_lies": "in the site", "formation_energy_eV": {"rev-vdW-DF2": 5.76, "RPBE": 4.93, "BEEF-vdW": 5.31, "r²SCAN+rVV10": 5.92, "range": "0.99 eV, 18% of their mean size", "signs": "agree"}, "in_rev-vdW-DF2": {"move_off_the_site_Å": 0.14, "height_over_the_clean_face's_outermost_atoms_Å": -4.75, "nearest_neighbours_Å": {"Ta": [2.27, 2.36, 2.37, 2.37, 2.38]}, "bader_charge_e": -0.39, "largest_move_of_a_film_atom_Å": 0.32, "it_and_its_neighbours_Å": "Si 0.00 0.00 -4.75; Ta 1.83 0.69 -5.92; Ta -0.97 1.80 -3.58; Ta 0.59 -0.98 -2.69; Ta -0.32 -2.28 -5.29; Ta -1.85 0.43 -6.19"}}], "doubts": ["Some of these results are doubtful; see the notes after them."], "notes_on_the_results": {"doubts": ["The state at 0.0 Å isn't the lowest that was found. A structure with the guest over 2.4 Å from the site lies 0.57 eV lower, in rev-vdW-DF2 on the structures' mesh, and such structures weren't sought for themselves."]}, "run_times": ["rev-vdW-DF2 single points on a crystal at several volumes in VASP, 2 runs (2 to 6 atoms): 395 to 472 s each on 16 vCPUs (AMD EPYC).", "RPBE single points on a crystal at several volumes in VASP, 2 runs (2 to 6 atoms): 23 to 100 s each on 16 vCPUs (AMD EPYC).", "BEEF-vdW single points on a crystal at several volumes in VASP, 2 runs (2 to 6 atoms): 395 to 478 s each on 16 vCPUs (AMD EPYC).", "r²SCAN+rVV10 single points on a crystal at several volumes in VASP, 2 runs (2 to 6 atoms): 345 to 367 s each on 16 vCPUs (AMD EPYC, Intel Xeon).", "a search with the learned potential PET-MAD, 5 runs (90 atoms): 71 to 132 s each on 16 vCPUs (AMD EPYC).", "rev-vdW-DF2 relaxation of a slab in VASP, with the learned potential PET-MAD choosing the steps, 7 runs (90 atoms): 694 to 1,089 s each on 16 vCPUs (AMD EPYC, Intel Xeon).", "rev-vdW-DF2 single point on a slab in VASP, with Bader's charges by critic2, 5 runs (90 atoms): 1,075 to 1,592 s each on 16 vCPUs (AMD EPYC, Intel Xeon).", "RPBE, BEEF-vdW and r²SCAN+rVV10 single points on a slab in VASP, 5 runs (90 atoms): 3,611 to 5,409 s each on 16 vCPUs (AMD EPYC, Intel Xeon).", "rev-vdW-DF2 test for spin in VASP, 5 runs (90 atoms): 1,016 to 1,377 s each on 16 vCPUs (AMD EPYC, Intel Xeon).", "rev-vdW-DF2 relaxation of a molecule, and its single points in four functionals, in VASP, 2 runs (2 to 4 atoms): 132 to 197 s each on 16 vCPUs (AMD EPYC, Intel Xeon)."]}